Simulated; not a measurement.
{"formula": "Mg4Pd5Pt4", "space_group": "I4/m", "property": "electric field gradients and quadrupole couplings", "method": {"name": "r²SCAN", "program": "our DFT code", "known_error": "These runs use's own PAW data, which differ from the ground state's."}, "notes": ["The gradients are for atoms at rest. Vzz is the tensor's principal value of largest size. A coupling is the size of eQVzz/h, for the isotope's tabulated quadrupole moment Q (Stone, IAEA, INDC(NDS)-0833, 2021). A site's number counts its element's sites in the structure's order.", "Spin–orbit coupling is left out, which can move the gradients at and beside Pt. In our tests it moved some heavy elements' by next to nothing, and Bi's in Bi₂Se₃ by over half.", "We haven't compared a gradient at Pt with measurement, so the known error doesn't cover it."], "caution": "Some of these results are doubtful; see the notes after them.", "values": {"sites": {"Mg": {"Vzz_1e21_V_per_m2": -0.53, "asymmetry": 0.64, "isotope": "25Mg", "quadrupole_coupling_size_MHz": 2.56, "highest_NQR_line_MHz": 0.718}, "Pd1": {"Vzz_1e21_V_per_m2": -7.3, "asymmetry": 0.0, "isotope": "105Pd", "quadrupole_coupling_size_MHz": 117, "highest_NQR_line_MHz": 35.0}, "Pd2": {"Vzz_1e21_V_per_m2": -4.68, "asymmetry": 0.48, "isotope": "105Pd", "quadrupole_coupling_size_MHz": 74.7, "highest_NQR_line_MHz": 21.5}, "Pt": {"Vzz_1e21_V_per_m2": 6.71, "asymmetry": 0.01, "Vzz_axis": "at right angles to c"}}}, "structure": {"cell": {"a": 9.976, "c": 4.002}, "sites": [["Mg", "8h", 0.1409, 0.2272, 0], ["Pd", "2a", 0, 0, 0], ["Pd", "8h", 0.3078, 0.4529, 0], ["Pt", "8h", 0.0856, 0.6124, 0]], "relaxed_in": "r²SCAN", "starting_structure": "a calculated one from the Alexandria database"}, "ground_state": {"method": "r²SCAN", "program": "our DFT code", "energy_above_hull_meV_per_atom": 43, "magnetic_order": "none"}, "notes_on_the_results": {"notes": ["Among the atoms of Pt, Vzz lies along 2 different directions.", "By Löwdin's projections in our DFT code, Pt's d orbitals hold 9.25 electrons, and dxy + dx²−y² − (dxz + dyz)/2 − dz² is −0.02, with z along the axis of Vzz. These counts move charge from anions to cations, so they compare only between sites with like neighbours, and to about 0.03 electron. A positive imbalance makes Vzz more positive, but uneven p orbitals, which aren't counted, often outweigh it.", "The gradient at Pd1, Pd2 and Pt is what is left of large parts that cancel. In our repeats of gradients over 0.3 × 10²¹ V/m² that passed our other checks, our DFT code's and VASP's sizes differed by over a quarter at 3 of 36 sites of Pd.", "At Mg, Pd1 and Pd2, a coarser mesh of k-points may change the gradient by up to a quarter, or by 0.04 × 10²¹ V/m² where it is small."]}, "run_times": {"this_property": ["Our DFT code, r²SCAN single point with electric field gradients (13 atoms, 1,029 k-points): 76 s on 4 vCPUs (Intel Xeon).", "Our DFT code, r²SCAN single point with electric field gradients on a coarser k-mesh as a check (13 atoms, 648 k-points): 78 s on 4 vCPUs (Intel Xeon).", "Our DFT code, r²SCAN single point (13 atoms, 648 k-points): 23 s on 16 vCPUs (Intel Xeon).", "Together these used 16 vCPU-minutes."]}}